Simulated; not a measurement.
{"series": "Planar faults in zinc-blende BN", "what_changes": "the fault or slip", "about": "These values are gathered from the members' own records, and the series may have further members that aren't given here. A pair of members is compared in the methods that have both. The methods disagree on it if two put it in opposite orders, each by more than any stated margin, and it's otherwise too close to tell if one is within that margin. Signs are counted likewise. A percentage is null where the mean size is within the margin. Agreement between methods doesn't show that they're right.", "quantities": [{"quantity": "the fault's energy, in mJ/m²", "methods_and_checks": [{"for": ["antiphase boundary on (1 1 0)", "antiphase boundary on (1 1 2)", "shifted antiphase boundary on (1 1 0)"], "about": "r²SCAN relaxed a member in the DFT code, with plane waves and PAW, and any other functional is a single point on that structure, scaled to its own volume but for HSE06 and TASK. Boundaries of this sort haven't been checked against measurements."}, {"for": ["coherent twin boundary on (1 1 1)", "extrinsic stacking fault on (1 1 1)", "inclusion of four hexagonally stacked layers on (1 1 1)", "intrinsic stacking fault on (1 1 1)", "twin lamella three spacings thick on (1 1 1)"], "about": "r²SCAN relaxed a member in the DFT code, with plane waves and PAW, and any other functional is a single point on that structure, scaled to its own volume but for HSE06 and TASK. Against measured intrinsic, I2 and single Shockley faults in 20 semiconductors, the median error was 10% (6 mJ/m²) in r²SCAN, 11% in HSE06, 18% in PBEsol and 29% in LDA. r²SCAN missed by a factor of 1.7 to 4.6 in ZnO, where it was low, and in GaN, InN, BeO, ZnS and ZnSe, where it was high. Other stackings' energies weren't checked."}], "members": [{"member": "antiphase boundary on (1 1 0)", "r2SCAN": 6168.0, "HSE06": 6112.0, "PBEsol": 5817.0, "LDA": 5983.0}, {"member": "antiphase boundary on (1 1 2)", "note": "The two unlike boundaries charge each other, so that in r²SCAN an electron's potential energy changes by about 4.5 eV from one to the other. So the energy depends on their spacing, and no band edges are given, as the cell's aren't a lone boundary's.", "r2SCAN": 7831.0, "HSE06": 7962.0, "PBEsol": 7387.0, "LDA": 7616.0}, {"member": "coherent twin boundary on (1 1 1)", "r2SCAN": 93.8, "HSE06": 95.0, "PBEsol": 77.2, "LDA": 83.6}, {"member": "extrinsic stacking fault on (1 1 1)", "r2SCAN": 189.0, "HSE06": 191.0, "PBEsol": 157.0, "LDA": 169.0}, {"member": "inclusion of four hexagonally stacked layers on (1 1 1)", "r2SCAN": 434.0, "HSE06": 436.0, "PBEsol": 377.0, "LDA": 405.0}, {"member": "intrinsic stacking fault on (1 1 1)", "r2SCAN": 208.0, "HSE06": 209.0, "PBEsol": 178.0, "LDA": 191.0}, {"member": "shifted antiphase boundary on (1 1 0)", "r2SCAN": 3022.0, "HSE06": 2969.0, "PBEsol": 2970.0, "LDA": 3130.0}, {"member": "twin lamella three spacings thick on (1 1 1)", "r2SCAN": 188.0, "HSE06": 190.0, "PBEsol": 155.0, "LDA": 167.0}], "agreement": {"margin": 2.0, "all methods": {"on_each_member's_sign": {"agree": 8, "disagree": 0}, "on_each_pair's_order": {"agree": 27, "disagree": 0, "too_close_to_tell": 1}}, "HSE06 against r2SCAN": {"on_each_member's_sign": {"agree": 8, "disagree": 0}, "on_each_pair's_order": {"agree": 27, "disagree": 0, "too_close_to_tell": 1}, "mean_difference": 3.78, "mean_absolute_difference_as_percent_of_the_mean_size": 1.4, "mean_absolute_difference_in_changes_between_members_as_percent_of_their_mean_size": 1.7}, "PBEsol against r2SCAN": {"on_each_member's_sign": {"agree": 8, "disagree": 0}, "on_each_pair's_order": {"agree": 27, "disagree": 0, "too_close_to_tell": 1}, "mean_difference": -127.0, "mean_absolute_difference_as_percent_of_the_mean_size": 5.6, "mean_absolute_difference_in_changes_between_members_as_percent_of_their_mean_size": 5.1}, "LDA against r2SCAN": {"on_each_member's_sign": {"agree": 8, "disagree": 0}, "on_each_pair's_order": {"agree": 27, "disagree": 0, "too_close_to_tell": 1}, "mean_difference": -48.6, "mean_absolute_difference_as_percent_of_the_mean_size": 3.3, "mean_absolute_difference_in_changes_between_members_as_percent_of_their_mean_size": 3.4}}}, {"quantity": "the narrowing of the gap in the repeated cell, in eV", "methods_and_checks": ["Repeating the fault confines an edge that it doesn't bind, which lessens a narrowing or makes it negative. A lone fault has no such part. r²SCAN relaxed a member in the DFT code, with plane waves and PAW, and any other functional is a single point on that structure, scaled to its own volume but for HSE06 and TASK. Against 12 measured falls of an exciton's energy at stacking faults, HSE06's narrowing had a median error of 23% (0.03 eV). It was within 15% for six of seven faults in 4H-SiC and 78% too large for the (4,1) fault, and 31 to 52% too small in GaN, ZnO and GaAs. Other boundaries' levels weren't checked. Cells half as long again moved five narrowings by 0.02 eV (14%) on average, and more than doubled 3C-SiC's, which is polar."], "members": [{"member": "antiphase boundary on (1 1 0)", "HSE06": 1.282, "r2SCAN": 1.309, "TASK": 1.516}, {"member": "coherent twin boundary on (1 1 1)", "HSE06": -0.045, "r2SCAN": -0.044, "TASK": -0.047}, {"member": "extrinsic stacking fault on (1 1 1)", "HSE06": -0.002, "r2SCAN": -0.004, "TASK": -0.001}, {"member": "inclusion of four hexagonally stacked layers on (1 1 1)", "HSE06": 0.055, "r2SCAN": 0.051, "TASK": 0.058}, {"member": "intrinsic stacking fault on (1 1 1)", "HSE06": 0.0, "r2SCAN": -0.001, "TASK": 0.0}, {"member": "shifted antiphase boundary on (1 1 0)", "HSE06": 0.077, "r2SCAN": 0.091, "TASK": 0.08}, {"member": "twin lamella three spacings thick on (1 1 1)", "HSE06": -0.014, "r2SCAN": -0.015, "TASK": -0.013}], "agreement": {"margin": 0.01, "all methods": {"on_each_member's_sign": {"agree": 5, "disagree": 0, "too_close_to_tell": 2}, "on_each_pair's_order": {"agree": 20, "disagree": 0, "too_close_to_tell": 1}}, "r2SCAN against HSE06": {"on_each_member's_sign": {"agree": 5, "disagree": 0, "too_close_to_tell": 2}, "on_each_pair's_order": {"agree": 20, "disagree": 0, "too_close_to_tell": 1}, "mean_difference": 0.00486, "mean_absolute_difference_as_percent_of_the_mean_size": 3.4, "mean_absolute_difference_in_changes_between_members_as_percent_of_their_mean_size": 3.0}, "TASK against HSE06": {"on_each_member's_sign": {"agree": 5, "disagree": 0, "too_close_to_tell": 2}, "on_each_pair's_order": {"agree": 20, "disagree": 0, "too_close_to_tell": 1}, "mean_difference": 0.0343, "mean_absolute_difference_as_percent_of_the_mean_size": 16.5, "mean_absolute_difference_in_changes_between_members_as_percent_of_their_mean_size": 17.0}}}]}